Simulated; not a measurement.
{"material": "amorphous Al₀.₇Lu₀.₃O₀.₉₁N₀.₃₉ on GaN", "family": "amorphous insulators on GaN and silicon carbide", "design": {"channel": "GaN", "host": "Al", "guest": "Lu", "share": 0.3, "nitrogen": 0.3}, "what": "one periodic stack of amorphous Al₀.₇Lu₀.₃O₀.₉₁N₀.₃₉ and GaN(0001), with two interfaces", "formula": "Al37Ga120Lu16H18N143O54", "method": "Quenched from the melt with the learned potential PET-MAD, and partly relaxed in r²SCAN with the channel's inner planes held. The barriers use this stack's line-up, HSE06 edges for the channel, and dielectric-dependent PBE0 edges for the vibrating glass. The channel is two mirrored halves, whose backs are capped with hydrogen and face each other across a gap.", "check_against_measurements": {"summary": "Barriers for holes were compared with 18 photoemission values from three groups, mostly of simple oxides on GaN. A change of insulator within one group's values was 0.63 eV off, against 1.03 eV for predicting no change, but among the metal oxides alone it was hardly better than predicting no change. Barriers for electrons failed the same check (1.6 eV off, no better than no change), and oxynitrides, the interface's own dipole and the other properties are unchecked.", "properties": {"barrier for holes": {"bar": "missed, with an error in a change of 0.63 eV, where 0.5 was allowed and predicting no change gives 1.03", "least_change_taken_as_resolved": "0.65 eV"}}, "failed": {"barrier for electrons": "an error in a change of 1.63 eV, against a bar of 0.50 and 1.60 for predicting no change"}}, "known_limit": "Against 12 measured cases on GaN and SiC, ten of this method's conduction edges were within about 0.8 eV, as often high as low. MgO's was about 3 eV too low, and that of an oxide of Al and Ti 1.5 eV too high. So a change in the barrier for electrons between insulators was no better than predicting none.", "caveats": ["By our own rule, a cell is partly crystallised if its cations' strongest Bragg peak is over half a perfect crystal's. Glassy ones have 0.15 to 0.4 of it, and some lie between.", "The hybrid's gaps of these glasses can miss those of real films by about 2 eV either way. Silica's is 9.9 eV against a measured 8.9 (Afanas'ev and Stesmans, 2000), and MgO's barriers on GaN are 2.3 eV for holes and 0.1 for electrons, against a measured 1.2 and 2.8 (Supardan and colleagues, 2019)."], "against_photoemission": "This very pair wasn't compared. In the check's Al₂O₃ on GaN, the insulator's conduction edge over the channel's valence edge is 0.13 eV above the median of 3 series of measurements (whose values span 0.8 eV), and the barrier for holes is within 0.1 eV of the median of 2 series of measurements (whose values span 0.8 eV). Nitrogen moves the valence edge, and this design may miss by another amount.", "quench_ps": 13.8, "partly_crystallised": false, "strongest_bragg_peak_of_the_cations": 0.227, "barriers_ev": {"electrons": 1.047, "holes": 0.723}, "r2scan_gap_at_one_k_point_ev": 1.866, "largest_force_left_ev_angstrom": 0.034, "structure_from_learned_potential": {"lattice_angstrom": [[9.567, 5.524, 0.0], [-9.567, 5.524, 0.0], [0.0, 0.0, 45.455]], "sites_fractional": [["Ga", 0.0015, 0.4977, 0.6155], ["Ga", 0.1703, 0.8302, 0.6159], ["Ga", 0.0035, 0.9987, 0.6144], ["Ga", 0.1666, 0.331, 0.6156], ["Ga", 0.3372, 0.6596, 0.6172], ["Ga", 0.3365, 0.1614, 0.6181], ["Ga", 0.5113, 0.5004, 0.6181], ["Ga", 0.6702, 0.8288, 0.6163], ["Ga", 0.4974, 0.9913, 0.6213], ["Ga", 0.6743, 0.3336, 0.6152], ["Ga", 0.8382, 0.6687, 0.6191], ["Ga", 0.8332, 0.1608, 0.6172], ["N", 0.171, 0.663, 0.6038], ["N", 0.3367, 0.9957, 0.6035], ["N", 0.172, 0.1675, 0.6028], ["N", 0.3376, 0.494, 0.6031], ["N", 0.4996, 0.8291, 0.6035], ["N", 0.5033, 0.3296, 0.6036], ["N", 0.6729, 0.6647, 0.6022], ["N", 0.836, 0.9978, 0.6022], ["N", 0.6648, 0.1597, 0.6037], ["N", 0.8386, 0.5021, 0.6024], ["N", 0.0053, 0.8322, 0.6023], ["N", 1.0, 0.3306, 0.6029], ["Ga", 0.1677, 0.6665, 0.56], ["Ga", 0.3348, 0.9998, 0.5605], ["Ga", 0.1679, 0.167, 0.5598], ["Ga", 0.3345, 0.4994, 0.5602], ["Ga", 0.4999, 0.8336, 0.5606], ["Ga", 0.5, 0.3331, 0.5604], ["Ga", 0.6676, 0.6663, 0.56], ["Ga", 0.8332, 0.9997, 0.5596], ["Ga", 0.6656, 0.1647, 0.5607], ["Ga", 0.8337, 0.501, 0.5598], ["Ga", 1.0, 0.8323, 0.5598], ["Ga", 0.9995, 0.3325, 0.5597], ["N", 0.0, 0.5, 0.546], ["N", 0.1667, 0.8333, 0.546], ["N", 0.0, 0.0, 0.546], ["N", 0.1667, 0.3333, 0.546], ["N", 0.3333, 0.6667, 0.546], ["N", 0.3333, 0.1667, 0.546], ["N", 0.5, 0.5, 0.546], ["N", 0.6667, 0.8333, 0.546], ["N", 0.5, 0.0, 0.546], ["N", 0.6667, 0.3333, 0.546], ["N", 0.8333, 0.6667, 0.546], ["N", 0.8333, 0.1667, 0.546], ["Ga", 0.0, 0.5, 0.503], ["Ga", 0.1667, 0.8333, 0.503], ["Ga", 0.0, 0.0, 0.503], ["Ga", 0.1667, 0.3333, 0.503], ["Ga", 0.3333, 0.6667, 0.503], ["Ga", 0.3333, 0.1667, 0.503], ["Ga", 0.5, 0.5, 0.503], ["Ga", 0.6667, 0.8333, 0.503], ["Ga", 0.5, 0.0, 0.503], ["Ga", 0.6667, 0.3333, 0.503], ["Ga", 0.8333, 0.6667, 0.503], ["Ga", 0.8333, 0.1667, 0.503], ["N", 0.1667, 0.6667, 0.4889], ["N", 0.3333, 1.0, 0.4889], ["N", 0.1667, 0.1667, 0.4889], ["N", 0.3333, 0.5, 0.4889], ["N", 0.5, 0.8333, 0.4889], ["N", 0.5, 0.3333, 0.4889], ["N", 0.6667, 0.6667, 0.4889], ["N", 0.8333, 1.0, 0.4889], ["N", 0.6667, 0.1667, 0.4889], ["N", 0.8333, 0.5, 0.4889], ["N", 0.0, 0.8333, 0.4889], ["N", 1.0, 0.3333, 0.4889], ["Ga", 0.1667, 0.6667, 0.4459], ["Ga", 0.3333, 1.0, 0.4459], ["Ga", 0.1667, 0.1667, 0.4459], ["Ga", 0.3333, 0.5, 0.4459], ["Ga", 0.5, 0.8333, 0.4459], ["Ga", 0.5, 0.3333, 0.4459], ["Ga", 0.6667, 0.6667, 0.4459], ["Ga", 0.8333, 1.0, 0.4459], ["Ga", 0.6667, 0.1667, 0.4459], ["Ga", 0.8333, 0.5, 0.4459], ["Ga", 0.0, 0.8333, 0.4459], ["Ga", 1.0, 0.3333, 0.4459], ["N", 0.0, 0.5, 0.4318], ["N", 0.1667, 0.8333, 0.4318], ["N", 0.0, 0.0, 0.4318], ["N", 0.1667, 0.3333, 0.4318], ["N", 0.3333, 0.6667, 0.4318], ["N", 0.3333, 0.1667, 0.4318], ["N", 0.5, 0.5, 0.4318], ["N", 0.6667, 0.8333, 0.4318], ["N", 0.5, 0.0, 0.4318], ["N", 0.6667, 0.3333, 0.4318], ["N", 0.8333, 0.6667, 0.4318], ["N", 0.8333, 0.1667, 0.4318], ["Ga", 0.0, 0.5, 0.3887], ["Ga", 0.1667, 0.8333, 0.3887], ["Ga", 0.0, 0.0, 0.3887], ["Ga", 0.1667, 0.3333, 0.3887], ["Ga", 0.3333, 0.6667, 0.3887], ["Ga", 0.3333, 0.1667, 0.3887], ["Ga", 0.5, 0.5, 0.3887], ["Ga", 0.6667, 0.8333, 0.3887], ["Ga", 0.5, 0.0, 0.3887], ["Ga", 0.6667, 0.3333, 0.3887], ["Ga", 0.8333, 0.6667, 0.3887], ["Ga", 0.8333, 0.1667, 0.3887], ["N", 0.1667, 0.6667, 0.3746], ["N", 0.3333, 1.0, 0.3746], ["N", 0.1667, 0.1667, 0.3746], ["N", 0.3333, 0.5, 0.3746], ["N", 0.5, 0.8333, 0.3746], ["N", 0.5, 0.3333, 0.3746], ["N", 0.6667, 0.6667, 0.3746], ["N", 0.8333, 1.0, 0.3746], ["N", 0.6667, 0.1667, 0.3746], ["N", 0.8333, 0.5, 0.3746], ["N", 0.0, 0.8333, 0.3746], ["N", 1.0, 0.3333, 0.3746], ["H", 0.3333, 1.0, 0.3522], ["H", 0.1667, 0.1667, 0.3522], ["H", 0.3333, 0.5, 0.3522], ["H", 0.5, 0.8333, 0.3522], ["H", 0.6667, 0.6667, 0.3522], ["H", 0.6667, 0.1667, 0.3522], ["H", 0.8333, 0.5, 0.3522], ["H", 0.0, 0.8333, 0.3522], ["H", 1.0, 0.3333, 0.3522], ["Ga", 0.0013, 0.505, 0.9999], ["Ga", 0.1679, 0.8391, 0.9997], ["Ga", 0.0015, 0.0018, 0.0072], ["Ga", 0.1711, 0.3373, 0.0017], ["Ga", 0.332, 0.6665, 0.9987], ["Ga", 0.3455, 0.1602, 0.0012], ["Ga", 0.4997, 0.5059, 0.0002], ["Ga", 0.6665, 0.8468, 0.9997], ["Ga", 0.4923, 0.0075, 0.0016], ["Ga", 0.6667, 0.3356, 0.9993], ["Ga", 0.8224, 0.6679, 0.9974], ["Ga", 0.8381, 0.1761, 0.9973], ["N", 0.1672, 0.6712, 0.0131], ["N", 0.3225, 0.9916, 0.0182], ["N", 0.1746, 0.1667, 0.0129], ["N", 0.3333, 0.5023, 0.0154], ["N", 0.4941, 0.8392, 0.0142], ["N", 0.5014, 0.3363, 0.0138], ["N", 0.6665, 0.6771, 0.0146], ["N", 0.8388, 0.0111, 0.0139], ["N", 0.6696, 0.1698, 0.013], ["N", 0.8319, 0.5028, 0.0133], ["N", 0.9958, 0.831, 0.0133], ["N", 0.0018, 0.3384, 0.0138], ["Ga", 0.1678, 0.6676, 0.0565], ["Ga", 0.3319, 0.9983, 0.0593], ["Ga", 0.1696, 0.1682, 0.0576], ["Ga", 0.3343, 0.5013, 0.0575], ["Ga", 0.4984, 0.8334, 0.0568], ["Ga", 0.501, 0.3345, 0.057], ["Ga", 0.6672, 0.6681, 0.0568], ["Ga", 0.8318, 0.0011, 0.0576], ["Ga", 0.6675, 0.1674, 0.0566], ["Ga", 0.8331, 0.5004, 0.0565], ["Ga", 0.9994, 0.8305, 0.0574], ["Ga", 0.9996, 0.3341, 0.0569], ["N", 0.0, 0.5, 0.0712], ["N", 0.1667, 0.8333, 0.0712], ["N", 0.0, 0.0, 0.0712], ["N", 0.1667, 0.3333, 0.0712], ["N", 0.3333, 0.6667, 0.0712], ["N", 0.3333, 0.1667, 0.0712], ["N", 0.5, 0.5, 0.0712], ["N", 0.6667, 0.8333, 0.0712], ["N", 0.5, 0.0, 0.0712], ["N", 0.6667, 0.3333, 0.0712], ["N", 0.8333, 0.6667, 0.0712], ["N", 0.8333, 0.1667, 0.0712], ["Ga", 0.0, 0.5, 0.1143], ["Ga", 0.1667, 0.8333, 0.1143], ["Ga", 0.0, 0.0, 0.1143], ["Ga", 0.1667, 0.3333, 0.1143], ["Ga", 0.3333, 0.6667, 0.1143], ["Ga", 0.3333, 0.1667, 0.1143], ["Ga", 0.5, 0.5, 0.1143], ["Ga", 0.6667, 0.8333, 0.1143], ["Ga", 0.5, 0.0, 0.1143], ["Ga", 0.6667, 0.3333, 0.1143], ["Ga", 0.8333, 0.6667, 0.1143], ["Ga", 0.8333, 0.1667, 0.1143], ["N", 0.1667, 0.6667, 0.1284], ["N", 0.3333, 1.0, 0.1284], ["N", 0.1667, 0.1667, 0.1284], ["N", 0.3333, 0.5, 0.1284], ["N", 0.5, 0.8333, 0.1284], ["N", 0.5, 0.3333, 0.1284], ["N", 0.6667, 0.6667, 0.1284], ["N", 0.8333, 1.0, 0.1284], ["N", 0.6667, 0.1667, 0.1284], ["N", 0.8333, 0.5, 0.1284], ["N", 0.0, 0.8333, 0.1284], ["N", 1.0, 0.3333, 0.1284], ["Ga", 0.1667, 0.6667, 0.1714], ["Ga", 0.3333, 1.0, 0.1714], ["Ga", 0.1667, 0.1667, 0.1714], ["Ga", 0.3333, 0.5, 0.1714], ["Ga", 0.5, 0.8333, 0.1714], ["Ga", 0.5, 0.3333, 0.1714], ["Ga", 0.6667, 0.6667, 0.1714], ["Ga", 0.8333, 1.0, 0.1714], ["Ga", 0.6667, 0.1667, 0.1714], ["Ga", 0.8333, 0.5, 0.1714], ["Ga", 0.0, 0.8333, 0.1714], ["Ga", 1.0, 0.3333, 0.1714], ["N", 0.0, 0.5, 0.1855], ["N", 0.1667, 0.8333, 0.1855], ["N", 0.0, 0.0, 0.1855], ["N", 0.1667, 0.3333, 0.1855], ["N", 0.3333, 0.6667, 0.1855], ["N", 0.3333, 0.1667, 0.1855], ["N", 0.5, 0.5, 0.1855], ["N", 0.6667, 0.8333, 0.1855], ["N", 0.5, 0.0, 0.1855], ["N", 0.6667, 0.3333, 0.1855], ["N", 0.8333, 0.6667, 0.1855], ["N", 0.8333, 0.1667, 0.1855], ["Ga", 0.0, 0.5, 0.2286], ["Ga", 0.1667, 0.8333, 0.2286], ["Ga", 0.0, 0.0, 0.2286], ["Ga", 0.1667, 0.3333, 0.2286], ["Ga", 0.3333, 0.6667, 0.2286], ["Ga", 0.3333, 0.1667, 0.2286], ["Ga", 0.5, 0.5, 0.2286], ["Ga", 0.6667, 0.8333, 0.2286], ["Ga", 0.5, 0.0, 0.2286], ["Ga", 0.6667, 0.3333, 0.2286], ["Ga", 0.8333, 0.6667, 0.2286], ["Ga", 0.8333, 0.1667, 0.2286], ["N", 0.1667, 0.6667, 0.2426], ["N", 0.3333, 1.0, 0.2426], ["N", 0.1667, 0.1667, 0.2426], ["N", 0.3333, 0.5, 0.2426], ["N", 0.5, 0.8333, 0.2426], ["N", 0.5, 0.3333, 0.2426], ["N", 0.6667, 0.6667, 0.2426], ["N", 0.8333, 1.0, 0.2426], ["N", 0.6667, 0.1667, 0.2426], ["N", 0.8333, 0.5, 0.2426], ["N", 0.0, 0.8333, 0.2426], ["N", 1.0, 0.3333, 0.2426], ["H", 0.3333, 1.0, 0.2651], ["H", 0.1667, 0.1667, 0.2651], ["H", 0.3333, 0.5, 0.2651], ["H", 0.5, 0.8333, 0.2651], ["H", 0.6667, 0.6667, 0.2651], ["H", 0.6667, 0.1667, 0.2651], ["H", 0.8333, 0.5, 0.2651], ["H", 0.0, 0.8333, 0.2651], ["H", 1.0, 0.3333, 0.2651], ["N", 0.8336, 0.1597, 0.6594], ["Lu", 0.8291, 0.5938, 0.888], ["N", 0.3263, 0.1415, 0.6601], ["Al", 0.1858, 0.4949, 0.6817], ["O", 0.2257, 0.4061, 0.8223], ["O", 0.7387, 0.2915, 0.7064], ["O", 0.2769, 0.43, 0.7081], ["O", 0.5742, 0.2878, 0.7655], ["Al", 0.021, 0.2537, 0.9386], ["O", 0.7611, 0.2931, 0.8067], ["O", 0.0181, 0.1118, 0.9196], ["O", 0.5005, 0.3399, 0.7079], ["Al", 0.8232, 0.6552, 0.8215], ["O", 0.7438, 0.9525, 0.9033], ["Al", 0.7468, 0.1839, 0.8371], ["Lu", 0.5402, 0.6585, 0.8022], ["O", 0.9431, 0.4215, 0.7551], ["Lu", 0.8395, 0.9677, 0.785], ["N", 0.2061, 0.6354, 0.7069], ["O", 0.2588, 0.8762, 0.8304], ["O", 0.5153, 0.856, 0.8741], ["N", 0.8116, 0.567, 0.7856], ["O", 0.337, 0.6202, 0.658], ["O", 0.5719, 0.1107, 0.8532], ["Lu", 0.2647, 0.253, 0.8035], ["Al", 0.1292, 0.6895, 0.8389], ["N", 0.7359, 0.117, 0.757], ["Al", 0.667, 0.9873, 0.6716], ["O", 0.7666, 0.0442, 0.8222], ["Lu", 0.7083, 0.5194, 0.6892], ["O", 0.9182, 0.2529, 0.854], ["Al", 0.3468, 0.6538, 0.7309], ["O", 0.8623, 0.4213, 0.9083], ["O", 0.308, 0.2208, 0.9328], ["O", 0.7086, 0.3494, 0.6561], ["N", 0.3834, 0.7153, 0.8118], ["N", 0.5001, 0.9833, 0.6643], ["Al", 0.9302, 0.1101, 0.8396], ["Al", 0.4365, 0.2221, 0.7386], ["N", 0.8495, 0.1975, 0.9546], ["Al", 0.6199, 0.454, 0.7804], ["O", 0.4345, 0.0775, 0.7226], ["O", 0.9436, 0.5933, 0.7098], ["Al", 0.4151, 0.0583, 0.8304], ["Lu", 0.1156, 0.9708, 0.846], ["Lu", 0.3189, 0.8298, 0.7841], ["O", 0.6425, 0.8146, 0.7619], ["Al", 0.5266, 0.0099, 0.8879], ["O", 0.3643, 0.9798, 0.9033], ["Al", 0.9022, 0.9503, 0.8994], ["Lu", 0.5315, 0.1794, 0.6815], ["N", 0.3243, 0.1532, 0.8357], ["Al", 0.5122, 0.6664, 0.671], ["O", 0.9828, 0.3303, 0.7023], ["Al", 0.2255, 0.5381, 0.8003], ["O", 0.4294, 0.842, 0.7412], ["O", 0.7911, 0.7665, 0.8906], ["Al", 0.6208, 0.9449, 0.74], ["Al", 0.3286, 0.4112, 0.7441], ["O", 0.1511, 0.8555, 0.957], ["O", 0.9879, 0.731, 0.8428], ["Al", 0.038, 0.5248, 0.9205], ["O", 0.1635, 0.3266, 0.9618], ["Al", 0.9037, 0.465, 0.7915], ["Lu", 0.331, 0.4397, 0.9297], ["Al", 0.6575, 0.5098, 0.9435], ["O", 0.1318, 0.7266, 0.7564], ["Al", 0.6245, 0.7732, 0.8872], ["O", 0.0072, 0.5002, 0.6588], ["O", 0.9654, 0.0186, 0.8646], ["Al", 0.1909, 0.8779, 0.9152], ["Al", 0.9977, 0.1975, 0.6799], ["N", 0.0718, 0.5541, 0.8106], ["Al", 0.009, 0.6639, 0.6736], ["O", 0.9911, 0.9523, 0.7598], ["O", 0.019, 0.1028, 0.7075], ["N", 0.8245, 0.6588, 0.9555], ["N", 0.5163, 0.5269, 0.9596], ["Lu", 0.9505, 0.7506, 0.7455], ["Al", 0.1592, 0.9889, 0.6715], ["N", 0.864, 0.6825, 0.6599], ["O", 0.0409, 0.1003, 0.8125], ["Al", 0.1154, 0.0628, 0.733], ["O", 0.2233, 0.6325, 0.8638], ["O", 0.5325, 0.5199, 0.7555], ["Al", 0.6376, 0.1762, 0.7794], ["O", 0.4969, 0.6536, 0.9113], ["N", 0.6648, 0.8286, 0.6575], ["N", 0.2764, 0.2238, 0.7515], ["O", 0.0992, 0.408, 0.9142], ["O", 0.1629, 0.824, 0.659], ["Al", 0.8457, 0.2692, 0.7324], ["Al", 0.8502, 0.3308, 0.6743], ["Lu", 0.8493, 0.8655, 0.6852], ["O", 0.5218, 0.6446, 0.8537], ["O", 0.7174, 0.5298, 0.8482], ["N", 0.294, 0.5368, 0.7632], ["O", 0.4813, 0.0431, 0.7955], ["Al", 0.7669, 0.2864, 0.9334], ["O", 0.4971, 0.6777, 0.7108], ["Al", 0.4019, 0.7155, 0.8518], ["O", 0.1281, 0.9791, 0.8956], ["Lu", 0.3058, 0.8745, 0.7028], ["Lu", 0.3505, 0.3372, 0.6773], ["N", 0.1288, 0.9271, 0.7099], ["Lu", 0.1372, 0.4045, 0.8653], ["Al", 0.19, 0.1644, 0.9034], ["O", 0.0158, 0.544, 0.9592], ["O", 0.4403, 0.1018, 0.9722], ["O", 0.1491, 0.331, 0.6589], ["N", 0.6328, 0.121, 0.9176], ["Al", 0.0636, 0.5735, 0.7335], ["O", 0.4987, 0.4406, 0.809], ["N", 0.5285, 0.5137, 0.66], ["Al", 0.6222, 0.6822, 0.7358], ["O", 0.6112, 0.4477, 0.9058], ["O", 0.77, 0.7779, 0.8108], ["Al", 0.7108, 0.0224, 0.936], ["O", 0.7101, 0.9625, 0.7075], ["Lu", 0.4725, 0.1809, 0.931], ["Al", 0.5214, 0.6996, 0.9488], ["Lu", 0.491, 0.4281, 0.8606], ["N", 0.77, 0.7017, 0.7179], ["O", 0.0211, 0.0072, 0.6552], ["N", 0.2735, 0.3338, 0.8832], ["N", 0.0578, 0.6945, 0.9091], ["O", 0.6703, 0.351, 0.956], ["N", 0.649, 0.8738, 0.96], ["Al", 0.9966, 0.6932, 0.9482], ["O", 0.3456, 0.6449, 0.959]]}, "structure_after_r2scan": {"lattice_angstrom": [[9.567, 5.524, 0.0], [-9.567, 5.524, 0.0], [0.0, 0.0, 45.455]], "sites_fractional": [["Ga", 0.9996, 0.4975, 0.6157], ["Ga", 0.1685, 0.8301, 0.6161], ["Ga", 0.0015, 0.9984, 0.6146], ["Ga", 0.1644, 0.3308, 0.6158], ["Ga", 0.335, 0.6593, 0.6173], ["Ga", 0.3341, 0.1609, 0.6182], ["Ga", 0.5098, 0.5007, 0.6184], ["Ga", 0.6679, 0.828, 0.6165], ["Ga", 0.4951, 0.9908, 0.6212], ["Ga", 0.6726, 0.3334, 0.6151], ["Ga", 0.8366, 0.6687, 0.6193], ["Ga", 0.831, 0.1603, 0.6174], ["N", 0.1691, 0.6629, 0.6039], ["N", 0.3347, 0.9953, 0.6035], ["N", 0.1697, 0.1676, 0.6028], ["N", 0.3354, 0.4938, 0.6032], ["N", 0.4976, 0.8285, 0.6035], ["N", 0.5018, 0.3296, 0.6037], ["N", 0.6715, 0.6645, 0.6022], ["N", 0.8342, 0.9974, 0.6023], ["N", 0.6633, 0.1596, 0.6036], ["N", 0.8373, 0.502, 0.6024], ["N", 0.0042, 0.8324, 0.6023], ["N", 0.9981, 0.3304, 0.603], ["Ga", 0.1675, 0.6665, 0.5601], ["Ga", 0.3346, 0.9998, 0.5606], ["Ga", 0.1677, 0.1671, 0.56], ["Ga", 0.3343, 0.4994, 0.5603], ["Ga", 0.4997, 0.8336, 0.5607], ["Ga", 0.4998, 0.3331, 0.5606], ["Ga", 0.6676, 0.6663, 0.5601], ["Ga", 0.833, 0.9996, 0.5598], ["Ga", 0.6654, 0.1646, 0.5607], ["Ga", 0.8337, 0.5012, 0.5599], ["Ga", 0.9999, 0.8324, 0.5599], ["Ga", 0.9993, 0.3326, 0.5599], ["N", 0.0, 0.5, 0.546], ["N", 0.1667, 0.8333, 0.546], ["N", 0.0, 0.0, 0.546], ["N", 0.1667, 0.3333, 0.546], ["N", 0.3333, 0.6667, 0.546], ["N", 0.3333, 0.1667, 0.546], ["N", 0.5, 0.5, 0.546], ["N", 0.6667, 0.8333, 0.546], ["N", 0.5, 0.0, 0.546], ["N", 0.6667, 0.3333, 0.546], ["N", 0.8333, 0.6667, 0.546], ["N", 0.8333, 0.1667, 0.546], ["Ga", 0.0, 0.5, 0.503], ["Ga", 0.1667, 0.8333, 0.503], ["Ga", 0.0, 0.0, 0.503], ["Ga", 0.1667, 0.3333, 0.503], ["Ga", 0.3333, 0.6667, 0.503], ["Ga", 0.3333, 0.1667, 0.503], ["Ga", 0.5, 0.5, 0.503], ["Ga", 0.6667, 0.8333, 0.503], ["Ga", 0.5, 0.0, 0.503], ["Ga", 0.6667, 0.3333, 0.503], ["Ga", 0.8333, 0.6667, 0.503], ["Ga", 0.8333, 0.1667, 0.503], ["N", 0.1667, 0.6667, 0.4889], ["N", 0.3333, 1.0, 0.4889], ["N", 0.1667, 0.1667, 0.4889], ["N", 0.3333, 0.5, 0.4889], ["N", 0.5, 0.8333, 0.4889], ["N", 0.5, 0.3333, 0.4889], ["N", 0.6667, 0.6667, 0.4889], ["N", 0.8333, 1.0, 0.4889], ["N", 0.6667, 0.1667, 0.4889], ["N", 0.8333, 0.5, 0.4889], ["N", 0.0, 0.8333, 0.4889], ["N", 1.0, 0.3333, 0.4889], ["Ga", 0.1667, 0.6667, 0.4459], ["Ga", 0.3333, 1.0, 0.4459], ["Ga", 0.1667, 0.1667, 0.4459], ["Ga", 0.3333, 0.5, 0.4459], ["Ga", 0.5, 0.8333, 0.4459], ["Ga", 0.5, 0.3333, 0.4459], ["Ga", 0.6667, 0.6667, 0.4459], ["Ga", 0.8333, 1.0, 0.4459], ["Ga", 0.6667, 0.1667, 0.4459], ["Ga", 0.8333, 0.5, 0.4459], ["Ga", 0.0, 0.8333, 0.4459], ["Ga", 1.0, 0.3333, 0.4459], ["N", 0.0, 0.5, 0.4318], ["N", 0.1667, 0.8333, 0.4318], ["N", 0.0, 0.0, 0.4318], ["N", 0.1667, 0.3333, 0.4318], ["N", 0.3333, 0.6667, 0.4318], ["N", 0.3333, 0.1667, 0.4318], ["N", 0.5, 0.5, 0.4318], ["N", 0.6667, 0.8333, 0.4318], ["N", 0.5, 0.0, 0.4318], ["N", 0.6667, 0.3333, 0.4318], ["N", 0.8333, 0.6667, 0.4318], ["N", 0.8333, 0.1667, 0.4318], ["Ga", 0.0, 0.5, 0.3887], ["Ga", 0.1667, 0.8333, 0.3887], ["Ga", 0.0, 0.0, 0.3887], ["Ga", 0.1667, 0.3333, 0.3887], ["Ga", 0.3333, 0.6667, 0.3887], ["Ga", 0.3333, 0.1667, 0.3887], ["Ga", 0.5, 0.5, 0.3887], ["Ga", 0.6667, 0.8333, 0.3887], ["Ga", 0.5, 0.0, 0.3887], ["Ga", 0.6667, 0.3333, 0.3887], ["Ga", 0.8333, 0.6667, 0.3887], ["Ga", 0.8333, 0.1667, 0.3887], ["N", 0.1667, 0.6667, 0.3746], ["N", 0.3333, 1.0, 0.3746], ["N", 0.1667, 0.1667, 0.3746], ["N", 0.3333, 0.5, 0.3746], ["N", 0.5, 0.8333, 0.3746], ["N", 0.5, 0.3333, 0.3746], ["N", 0.6667, 0.6667, 0.3746], ["N", 0.8333, 1.0, 0.3746], ["N", 0.6667, 0.1667, 0.3746], ["N", 0.8333, 0.5, 0.3746], ["N", 0.0, 0.8333, 0.3746], ["N", 1.0, 0.3333, 0.3746], ["H", 0.3333, 1.0, 0.3522], ["H", 0.1667, 0.1667, 0.3522], ["H", 0.3333, 0.5, 0.3522], ["H", 0.5, 0.8333, 0.3522], ["H", 0.6667, 0.6667, 0.3522], ["H", 0.6667, 0.1667, 0.3522], ["H", 0.8333, 0.5, 0.3522], ["H", 0.0, 0.8333, 0.3522], ["H", 1.0, 0.3333, 0.3522], ["Ga", 0.0008, 0.506, 0.9997], ["Ga", 0.1676, 0.8398, 0.9994], ["Ga", 0.0015, 0.0023, 0.0067], ["Ga", 0.1697, 0.3376, 0.0016], ["Ga", 0.3316, 0.6673, 0.9988], ["Ga", 0.3449, 0.161, 0.0005], ["Ga", 0.4989, 0.5063, 0.0003], ["Ga", 0.6658, 0.8475, 0.9996], ["Ga", 0.4915, 0.0081, 0.0009], ["Ga", 0.6659, 0.3358, 0.9993], ["Ga", 0.8215, 0.6682, 0.9974], ["Ga", 0.8371, 0.1766, 0.9973], ["N", 0.1667, 0.6721, 0.0132], ["N", 0.3224, 0.9927, 0.0179], ["N", 0.1743, 0.1676, 0.0129], ["N", 0.3322, 0.5024, 0.0154], ["N", 0.4936, 0.8401, 0.0143], ["N", 0.5009, 0.3366, 0.0139], ["N", 0.666, 0.6779, 0.0147], ["N", 0.8387, 0.0116, 0.0139], ["N", 0.6683, 0.17, 0.0131], ["N", 0.8315, 0.5031, 0.0134], ["N", 0.9956, 0.8315, 0.0133], ["N", 0.0011, 0.3393, 0.0138], ["Ga", 0.1677, 0.6677, 0.0564], ["Ga", 0.332, 0.9984, 0.059], ["Ga", 0.1698, 0.1683, 0.0574], ["Ga", 0.3341, 0.5013, 0.0574], ["Ga", 0.4981, 0.8337, 0.0567], ["Ga", 0.5008, 0.3345, 0.0569], ["Ga", 0.6671, 0.6683, 0.0567], ["Ga", 0.8318, 0.0012, 0.0574], ["Ga", 0.6671, 0.1673, 0.0565], ["Ga", 0.833, 0.5004, 0.0564], ["Ga", 0.9993, 0.8306, 0.0572], ["Ga", 0.9994, 0.3343, 0.0567], ["N", 0.0, 0.5, 0.0712], ["N", 0.1667, 0.8333, 0.0712], ["N", 0.0, 0.0, 0.0712], ["N", 0.1667, 0.3333, 0.0712], ["N", 0.3333, 0.6667, 0.0712], ["N", 0.3333, 0.1667, 0.0712], ["N", 0.5, 0.5, 0.0712], ["N", 0.6667, 0.8333, 0.0712], ["N", 0.5, 0.0, 0.0712], ["N", 0.6667, 0.3333, 0.0712], ["N", 0.8333, 0.6667, 0.0712], ["N", 0.8333, 0.1667, 0.0712], ["Ga", 0.0, 0.5, 0.1143], ["Ga", 0.1667, 0.8333, 0.1143], ["Ga", 0.0, 0.0, 0.1143], ["Ga", 0.1667, 0.3333, 0.1143], ["Ga", 0.3333, 0.6667, 0.1143], ["Ga", 0.3333, 0.1667, 0.1143], ["Ga", 0.5, 0.5, 0.1143], ["Ga", 0.6667, 0.8333, 0.1143], ["Ga", 0.5, 0.0, 0.1143], ["Ga", 0.6667, 0.3333, 0.1143], ["Ga", 0.8333, 0.6667, 0.1143], ["Ga", 0.8333, 0.1667, 0.1143], ["N", 0.1667, 0.6667, 0.1284], ["N", 0.3333, 1.0, 0.1284], ["N", 0.1667, 0.1667, 0.1284], ["N", 0.3333, 0.5, 0.1284], ["N", 0.5, 0.8333, 0.1284], ["N", 0.5, 0.3333, 0.1284], ["N", 0.6667, 0.6667, 0.1284], ["N", 0.8333, 1.0, 0.1284], ["N", 0.6667, 0.1667, 0.1284], ["N", 0.8333, 0.5, 0.1284], ["N", 0.0, 0.8333, 0.1284], ["N", 1.0, 0.3333, 0.1284], ["Ga", 0.1667, 0.6667, 0.1714], ["Ga", 0.3333, 1.0, 0.1714], ["Ga", 0.1667, 0.1667, 0.1714], ["Ga", 0.3333, 0.5, 0.1714], ["Ga", 0.5, 0.8333, 0.1714], ["Ga", 0.5, 0.3333, 0.1714], ["Ga", 0.6667, 0.6667, 0.1714], ["Ga", 0.8333, 1.0, 0.1714], ["Ga", 0.6667, 0.1667, 0.1714], ["Ga", 0.8333, 0.5, 0.1714], ["Ga", 0.0, 0.8333, 0.1714], ["Ga", 1.0, 0.3333, 0.1714], ["N", 0.0, 0.5, 0.1855], ["N", 0.1667, 0.8333, 0.1855], ["N", 0.0, 0.0, 0.1855], ["N", 0.1667, 0.3333, 0.1855], ["N", 0.3333, 0.6667, 0.1855], ["N", 0.3333, 0.1667, 0.1855], ["N", 0.5, 0.5, 0.1855], ["N", 0.6667, 0.8333, 0.1855], ["N", 0.5, 0.0, 0.1855], ["N", 0.6667, 0.3333, 0.1855], ["N", 0.8333, 0.6667, 0.1855], ["N", 0.8333, 0.1667, 0.1855], ["Ga", 0.0, 0.5, 0.2286], ["Ga", 0.1667, 0.8333, 0.2286], ["Ga", 0.0, 0.0, 0.2286], ["Ga", 0.1667, 0.3333, 0.2286], ["Ga", 0.3333, 0.6667, 0.2286], ["Ga", 0.3333, 0.1667, 0.2286], ["Ga", 0.5, 0.5, 0.2286], ["Ga", 0.6667, 0.8333, 0.2286], ["Ga", 0.5, 0.0, 0.2286], ["Ga", 0.6667, 0.3333, 0.2286], ["Ga", 0.8333, 0.6667, 0.2286], ["Ga", 0.8333, 0.1667, 0.2286], ["N", 0.1667, 0.6667, 0.2426], ["N", 0.3333, 1.0, 0.2426], ["N", 0.1667, 0.1667, 0.2426], ["N", 0.3333, 0.5, 0.2426], ["N", 0.5, 0.8333, 0.2426], ["N", 0.5, 0.3333, 0.2426], ["N", 0.6667, 0.6667, 0.2426], ["N", 0.8333, 1.0, 0.2426], ["N", 0.6667, 0.1667, 0.2426], ["N", 0.8333, 0.5, 0.2426], ["N", 0.0, 0.8333, 0.2426], ["N", 1.0, 0.3333, 0.2426], ["H", 0.3333, 1.0, 0.2651], ["H", 0.1667, 0.1667, 0.2651], ["H", 0.3333, 0.5, 0.2651], ["H", 0.5, 0.8333, 0.2651], ["H", 0.6667, 0.6667, 0.2651], ["H", 0.6667, 0.1667, 0.2651], ["H", 0.8333, 0.5, 0.2651], ["H", 0.0, 0.8333, 0.2651], ["H", 1.0, 0.3333, 0.2651], ["N", 0.8292, 0.1582, 0.6596], ["Lu", 0.8245, 0.5944, 0.8877], ["N", 0.3221, 0.1407, 0.6601], ["Al", 0.1809, 0.4949, 0.6821], ["O", 0.2208, 0.406, 0.8223], ["O", 0.7353, 0.2955, 0.7065], ["O", 0.2695, 0.428, 0.7084], ["O", 0.5706, 0.2895, 0.7654], ["Al", 0.0176, 0.2548, 0.9385], ["O", 0.7563, 0.294, 0.8069], ["O", 0.0122, 0.1109, 0.9199], ["O", 0.4951, 0.3389, 0.708], ["Al", 0.8171, 0.6558, 0.8217], ["O", 0.7368, 0.9518, 0.9033], ["Al", 0.744, 0.1856, 0.8371], ["Lu", 0.5305, 0.6563, 0.8017], ["O", 0.9385, 0.4224, 0.7553], ["Lu", 0.8329, 0.9657, 0.7852], ["N", 0.2013, 0.6358, 0.7072], ["O", 0.2534, 0.8787, 0.8308], ["O", 0.5101, 0.8562, 0.8742], ["N", 0.8073, 0.5684, 0.7856], ["O", 0.3319, 0.6198, 0.6581], ["O", 0.5697, 0.1128, 0.8533], ["Lu", 0.261, 0.2536, 0.8034], ["Al", 0.1238, 0.6906, 0.839], ["N", 0.7297, 0.1176, 0.7571], ["Al", 0.6621, 0.986, 0.6717], ["O", 0.7639, 0.0464, 0.8221], ["Lu", 0.7048, 0.5179, 0.6898], ["O", 0.9149, 0.2536, 0.8542], ["Al", 0.3418, 0.6545, 0.7314], ["O", 0.8592, 0.4238, 0.9087], ["O", 0.3023, 0.2192, 0.9333], ["O", 0.7054, 0.3475, 0.6558], ["N", 0.3758, 0.7155, 0.8119], ["N", 0.496, 0.9825, 0.6641], ["Al", 0.9272, 0.1111, 0.8395], ["Al", 0.4327, 0.2226, 0.7387], ["N", 0.8463, 0.1985, 0.9548], ["Al", 0.6155, 0.4551, 0.7802], ["O", 0.4314, 0.0784, 0.7228], ["O", 0.9398, 0.5948, 0.7098], ["Al", 0.4121, 0.0613, 0.8309], ["Lu", 0.1128, 0.9736, 0.8462], ["Lu", 0.3134, 0.8324, 0.7843], ["O", 0.6361, 0.8145, 0.7618], ["Al", 0.5245, 0.0116, 0.8879], ["O", 0.3625, 0.983, 0.9032], ["Al", 0.8951, 0.9505, 0.8992], ["Lu", 0.528, 0.1791, 0.6814], ["N", 0.3232, 0.1584, 0.8367], ["Al", 0.5062, 0.6656, 0.6712], ["O", 0.9775, 0.3304, 0.7024], ["Al", 0.2182, 0.5381, 0.8004], ["O", 0.4241, 0.8423, 0.7416], ["O", 0.7854, 0.7665, 0.8906], ["Al", 0.6155, 0.946, 0.7402], ["Al", 0.3236, 0.4111, 0.7441], ["O", 0.1496, 0.8573, 0.9572], ["O", 0.9822, 0.7324, 0.8429], ["Al", 0.0353, 0.5272, 0.9203], ["O", 0.1596, 0.3271, 0.9619], ["Al", 0.8993, 0.4662, 0.7918], ["Lu", 0.3281, 0.4396, 0.9295], ["Al", 0.6558, 0.5105, 0.9438], ["O", 0.1254, 0.7251, 0.7569], ["Al", 0.6179, 0.7725, 0.8868], ["O", 0.0036, 0.4998, 0.6589], ["O", 0.9611, 0.02, 0.8648], ["Al", 0.1891, 0.8802, 0.9151], ["Al", 0.9933, 0.1982, 0.6804], ["N", 0.0653, 0.5533, 0.8114], ["Al", 0.0056, 0.6628, 0.6737], ["O", 0.9874, 0.9522, 0.76], ["O", 0.0119, 0.1019, 0.708], ["N", 0.8227, 0.6606, 0.9557], ["N", 0.5147, 0.528, 0.9598], ["Lu", 0.9451, 0.75, 0.7458], ["Al", 0.1546, 0.9883, 0.6715], ["N", 0.86, 0.6811, 0.66], ["O", 0.0372, 0.0991, 0.8126], ["Al", 0.1105, 0.0628, 0.733], ["O", 0.2178, 0.6339, 0.8641], ["O", 0.5277, 0.5203, 0.7554], ["Al", 0.6324, 0.1775, 0.7796], ["O", 0.4936, 0.654, 0.9115], ["N", 0.6599, 0.8272, 0.6576], ["N", 0.2717, 0.223, 0.7516], ["O", 0.0954, 0.4095, 0.9144], ["O", 0.1581, 0.8232, 0.6591], ["Al", 0.84, 0.2701, 0.7327], ["Al", 0.846, 0.3303, 0.6745], ["Lu", 0.845, 0.8658, 0.6855], ["O", 0.5134, 0.6428, 0.8538], ["O", 0.7117, 0.5294, 0.8483], ["N", 0.2904, 0.5366, 0.7637], ["O", 0.4758, 0.0457, 0.7958], ["Al", 0.7648, 0.2879, 0.9335], ["O", 0.4904, 0.676, 0.7109], ["Al", 0.3958, 0.7163, 0.8518], ["O", 0.1242, 0.9799, 0.8958], ["Lu", 0.3022, 0.8756, 0.7027], ["Lu", 0.3456, 0.3368, 0.6776], ["N", 0.1247, 0.928, 0.71], ["Lu", 0.1329, 0.4058, 0.8651], ["Al", 0.1846, 0.1633, 0.904], ["O", 0.0143, 0.5468, 0.9593], ["O", 0.4395, 0.1044, 0.9716], ["O", 0.1432, 0.3307, 0.659], ["N", 0.6314, 0.1234, 0.9176], ["Al", 0.0583, 0.5736, 0.7336], ["O", 0.4933, 0.4396, 0.8087], ["N", 0.5244, 0.5136, 0.6602], ["Al", 0.6166, 0.6826, 0.7357], ["O", 0.6058, 0.4441, 0.9064], ["O", 0.7621, 0.7766, 0.8108], ["Al", 0.7077, 0.024, 0.9359], ["O", 0.7028, 0.9609, 0.7076], ["Lu", 0.4719, 0.1873, 0.9301], ["Al", 0.519, 0.7007, 0.9488], ["Lu", 0.4823, 0.4225, 0.8597], ["N", 0.765, 0.7015, 0.7181], ["O", 0.0173, 0.0071, 0.6554], ["N", 0.2682, 0.3323, 0.8836], ["N", 0.0547, 0.6967, 0.9092], ["O", 0.6696, 0.3528, 0.9565], ["N", 0.6463, 0.8755, 0.9602], ["Al", 0.995, 0.6957, 0.948], ["O", 0.3441, 0.6457, 0.9593]]}, "definitions": "The barrier for holes is the channel's valence edge less the insulator's, and that for electrons is the insulator's conduction edge less the channel's. By our own rule, the glass's valence edge passes over one filled level for every 20 anions, which in oxides usually puts it 0.2 to 0.7 eV under the highest, and with nitrogen can put it further. Its conduction edge passes over up to as many empty levels that are spread over fewer than ten atoms.", "run_times": ["r²SCAN and HSE06 on the channel's crystal (4 atoms): 11 s on 16 vCPUs (Intel Xeon).", "melt, quench and vibrations of the glass with PET-MAD, 6 runs (122 atoms): 2,186 to 2,506 s each on 4 vCPUs (AMD EPYC).", "r²SCAN relaxation of the glass in the DFT code, 6 runs (122 atoms): 172 to 627 s each on 16 vCPUs (AMD EPYC, Intel Xeon).", "levels of the glass in the DFT code, once with HSE06 and twice with dielectric-dependent PBE0, 6 runs (122 atoms): 349 to 1,101 s each on 16 vCPUs (AMD EPYC, Intel Xeon).", "melt and quench of the insulator on the channel with PET-MAD, 10 runs (298 atoms): 1,158 to 2,113 s each on 16 vCPUs (AMD EPYC).", "r²SCAN relaxation of the stack in the DFT code, 10 runs (388 atoms): 337 to 1,440 s each on 16 vCPUs (AMD EPYC, Intel Xeon)."]}